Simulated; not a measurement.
{"formula": "Gd3MoO7", "space_group": "P2_12_12_1", "property": "a calculation that gave no result", "of": {"calculation": "a core-hole calculation", "settings": {"element": "Gd", "functional": "r2scan+u"}}, "method": {"name": "a core-hole calculation in r²SCAN+U, for the crystal as relaxed in r²SCAN+U (U = 2.7 eV on Mo)", "program": "dft"}, "notes": ["The remaining notes are on the crystal's structure and ground state.", "The gap in r²SCAN+U may be too narrow, but a U on Mo or W can also open a gap in a crystal that is really a metal.", "r²SCAN+U can choose the wrong magnetic order, or give one to a crystal that really has none."], "structure": {"cell": {"a": 7.489, "b": 7.473, "c": 10.569}, "sites": [["Gd", "4a", 0.038, 0.0134, 0.2443], ["Gd", "4a", 0.1987, 0.2535, 0.5173], ["Gd", "4a", 0.217, 0.2444, 0.9673], ["Mo", "4a", 0.004, 0.5, 0.7495], ["O", "4a", 0.0006, 0.7674, 0.3826], ["O", "4a", 0.038, 0.7483, 0.116], ["O", "4a", 0.0892, 0.2539, 0.7432], ["O", "4a", 0.1244, 0.5535, 0.6023], ["O", "4a", 0.1799, 0.9626, 0.6246], ["O", "4a", 0.1977, 0.5323, 0.8724], ["O", "4a", 0.2169, 0.961, 0.8725]], "relaxed_in": "r²SCAN+U (U = 2.7 eV on Mo)", "starting_structure": "a calculated one from the Materials Project"}, "ground_state": {"method": "r²SCAN+U", "program": "dft", "energy_above_hull_meV_per_atom": 0, "magnetic_order": "antiferromagnetic"}, "notes_on_the_results": {"notes": ["The electrons did not reach self-consistency."]}, "run_times": {"this_calculation": ["r²SCAN+U single point (44 atoms, 18 k-points, spin-polarised): 34 s on 16 vCPUs (AMD EPYC).", "PBEsol+U DFPT permittivity and Born charges with their ground state (44 atoms, 36 k-points, further k-points of its own for the field's response, spin-polarised): 6.1 min on 16 vCPUs (AMD EPYC).", "pydefect, image-charge correction: 3 s on 4 vCPUs (AMD EPYC).", "r²SCAN+U ΔSCF core-level binding energy from a ground state and a core-hole run, with its SCF unconverged (88 atoms, 9 k-points, spin-polarised): 33 min on 16 vCPUs (AMD EPYC).", "Together these used 11 vCPU-hours."]}}